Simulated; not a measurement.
{"formula": "PuPO4", "space_group": "P2_1/c", "property": "refractive index and optical absorption", "method": {"name": "r²SCAN by independent particles, moved to HSE06's gap, without excitons, local fields, phonons or spin–orbit coupling", "program": "dft", "known_error": "We have no test on magnets, and in our tests on 54 other crystals with direct gaps over 1.2 eV, it missed the refractive index measured below the gap by 3% on average."}, "notes": ["Spin–orbit coupling, which is left out, splits a partly filled f shell, and may change the gap and this spectrum markedly.", "The onsets share the error of HSE06's gap. We have no test on such magnets, and in our tests on four magnetic dioxides of actinides HSE06 missed the measured gap by 0.3 eV on average.", "Coordinates of k are in the reciprocal axes of the conventional cell.", "The remaining notes are on the crystal's structure and ground state.", "A partly filled 5f shell has several states in r²SCAN, and a calculation can end in one that is up to 0.1 eV per atom above the lowest, with another gap and another ranking of the magnetic orders.", "r²SCAN puts the filled 5f levels of plutonium too high and the empty ones too low, so the real gap may be much wider than r²SCAN's, as it was by 1.5 to 2 eV in our tests of three dioxides.", "With spin–orbit coupling a gap in r²SCAN is usually too narrow, so it needn't be nearer the real one than the gap without.", "r²SCAN can choose the wrong magnetic order, or give one to a crystal that really has none."], "caution": "The crystal's structure or ground state is in some doubt; see the notes after the results.", "structure": {"cell": {"a": 6.428, "b": 7.023, "c": 8.133, "beta": 126.36}, "sites": [["Pu", "4e", 0.1838, 0.1658, 0.2864], ["P", "4e", 0.3051, 0.6655, 0.1909], ["O", "4e", 0.1117, 0.6669, 0.6117], ["O", "4e", 0.1925, 0.509, 0.2495], ["O", "4e", 0.3306, 0.6062, 0.0212], ["O", "4e", 0.4174, 0.2189, 0.1315]], "relaxed_in": "r²SCAN", "starting_structure": "a calculated one from the Materials Project"}, "values": {"refractive_index_at_long_wavelengths": 1.81, "electronic_permittivity": 3.29, "refractive_index_at_589_nm": 1.84, "refractive_index_at_589_nm_by_polarisation": {"along b": 1.83, "nearly perpendicular to the ab plane": 1.83, "at 9° from a": 1.85}, "birefringence_at_long_wavelengths": 0.027, "birefringence_at_589_nm": 0.025, "abbe_number": 44, "onset_of_direct_absorption_at_1_per_μm_eV": 3.51, "onset_above_band_gap_eV": 0.03, "onset_of_direct_absorption_at_10_per_μm_eV": 6.78, "direct_absorption_at_589_nm_per_μm": 0, "efficiency_of_an_ideal_solar_cell_0.5_μm_thick_by_direct_absorption_percent": 1.2}, "ground_state": {"method": "r²SCAN", "program": "dft", "energy_above_hull_meV_per_atom": 0, "magnetic_order": "ferromagnetic", "kind_of_order_is_decided_in_this_method": false}, "notes_on_the_results": {"notes": ["Every transition is moved up by 2.56 eV, which makes the least direct gap 3.51 eV, as in HSE06. The band gap in HSE06 is 3.49 eV, and without phonons nothing is absorbed between the two.", "The transition across r²SCAN's least direct gap, at a point near k = (0, 0.25, 0), is forbidden or nearly so: its Kane energy 2|p|²/m is under 0.01 eV. No transition at that point up to 3.0 eV higher has a mean Kane energy of 1 eV.", "The polarisations' onsets lie close together: their spread, from where one reaches 1 per μm to where all do, is 0.02 eV.", "Up to 11 eV, the mean ε₂, smoothed, has peaks of 0.59 at 3.7 eV, 1.7 at 7.3 eV, 1.5 at 8.6 eV and 1.5 at 9.6 eV.", "The shift exceeds the gap that it corrects, so the strength of the absorption near the edge is uncertain. Where that absorption is strong, the index is uncertain too, even at long wavelengths. In a magnet one shift for all transitions is crude, and those within an ion's own shell, which colour many such crystals, are missing. With Pu, spin–orbit coupling could lower the edge by anything from almost nothing to about 1.2 eV, depending on which states form it. If p, d or f levels of Pu form a band edge, spin–orbit coupling mixes them, which can brighten a weak or forbidden transition, though not one that parity forbids. r²SCAN misplaces the f levels of Pu, so the transitions from or to them are unreliable.", "The remaining notes are on the crystal's structure and ground state.", "The ground state's moments on plutonium are the spins alone, without the orbital moments that spin–orbit coupling brings. The real moments on plutonium, and their order, may be quite different, or they may vanish.", "The magnetic order is undecided, since the lowest states are too close to rank with confidence."]}, "run_times": {"this_property": ["HSE06 single point with band energies, 2 runs (24 atoms, 24 k-points, bands at 8 k-points, spin-polarised): 8.6 to 10 min each on 16 vCPUs (AMD EPYC).", "PBEsol+U single point, 2 runs (24 atoms, 8 k-points, spin-polarised): 18 to 39 s each on 4 vCPUs (AMD EPYC).", "PBEsol+U search for the lowest filling of the orbitals (24 atoms, 8 k-points, spin-polarised, light settings): 1.8 min on 4 vCPUs (AMD EPYC).", "r²SCAN single point with independent-particle optics, 2 runs (24 atoms, 144 k-points, spin-polarised): 2.1 min (1 k-point for the optics, 79 empty bands) and 18 min (115 empty bands) on 16 vCPUs (AMD EPYC).", "Together these used 11 vCPU-hours."]}}